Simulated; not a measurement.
{"formula": "MgSO4", "space_group": "Cmcm", "property": "point defect", "of": {"defect": "N on O's site", "site": ["O", "8g", 0.2346, 0.4622, 0.25]}, "method": {"name": "HSE06 supercell at one k-point, with the atoms held where r²SCAN left them after a search in PBEsol, and corrected for its size", "program": "VASP 6.6.1, with our DFT code for the band gap and the permittivities, and pydefect 0.10.1 for the correction", "known_error": "Only two deep acceptors' levels were checked, which were 0.06 and 0.13 eV deeper than measured."}, "notes": ["Only the nearest neighbours are listed, so longer bonds may be left out.", "The remaining notes are on the crystal's structure and ground state.", "The gap in r²SCAN is typically 20 to 30% too narrow, by our tests."], "caution": "Some of these results are doubtful; see the notes after them.", "values": {"host_band_gap_eV": 7.79, "stable_charges": [0, -1], "further_charges_may_be_stable": true, "transition_levels": [{"charges": "0/-1", "above_valence_band_eV": 3.01, "below_conduction_band_eV": 4.78}]}, "structure": {"cell": {"a": 5.184, "b": 7.899, "c": 6.464}, "sites": [["Mg", "4a", 0, 0, 0], ["S", "4c", 0, 0.351, 0.25], ["O", "8f", 0, 0.2493, 0.0621], ["O", "8g", 0.2346, 0.4622, 0.25]], "relaxed_in": "r²SCAN", "starting_structure": "a measured one from the Crystallography Open Database"}, "ground_state": {"method": "r²SCAN", "program": "our DFT code", "energy_above_hull_meV_per_atom": 0, "magnetic_order": "none"}, "notes_on_the_results": {"notes": ["Charges from +1 to −1 were calculated, in a supercell of 96 atoms whose images lie 10.4 Å apart. There, at one mean-value k-point, away from Γ, VASP relaxed seven defect structures with PBEsol, and then, with r²SCAN, the best at each charge that the defect held. A relaxation stops, often at its first step in the second functional, once it is predicted to gain under 4 meV more in the first or 8 meV in the second, and that gain is counted. One that runs out of steps may have up to 50 meV left. The size correction (after Kumagai and Oba) uses a static permittivity of 5.0 to 8.6 by axis. Of two sites it is on the one that is lowest at a charge of −1, by 0.45 eV in PBEsol. Its other charges were started only there, and on another site its levels may differ.", "VASP then ran HSE06 on three of the defect's structures and on the perfect cell, with the atoms held. Those are the states that were stable in r²SCAN or might become so, and the hybrid hasn't tested any other charge. The valence-band top is the perfect cell's highest level, moved by r²SCAN's step from its k-point to the true top, and the gap of 7.8 eV is HSE06's by our DFT code.", "The study in r²SCAN has these doubts. At a charge of +1, but for the move of the valence-band top to HSE06's, holes are bound hardly more deeply than in the perfect crystal, if at all, and may lie on the host. So that charge isn't counted. Whether a charge more positive than 0 is stable isn't known, since that turns on an energy that this method can't give. The hybrid ran only on its structures, so a level beside a charge of +1 isn't settled here either.", "As the Fermi level rises through the gap, the defect's charge goes from 0 to −1. (0/−1) lies 3.01 eV above the valence-band top and 4.78 eV below the conduction-band bottom. No positive state was found to be stable in the gap.", "Counting from the valence-band top, the study from r²SCAN's energies, in the same gap, has (+1/0) at 0.14 eV; (0/−1) at 3.08 eV. Not all of that study's levels are settled.", "At a charge of −1, it has 1 S at 1.48 Å and 2 Mg at 2.03 Å, where O had 1 S at 1.50 Å and 2 Mg at 2.14 Å. At a charge of 0, with one unpaired electron and 77% of the atoms' spin on one N, it has 1 S at 1.57 Å and 2 Mg at 2.16 Å, where O had 1 S at 1.50 Å and 2 Mg at 2.14 Å.", "HSE06 often makes so wide a gap too narrow, by a few tenths of an eV or, in the widest, by over 2 eV, so levels may lie further from one edge or both than is given, and one just inside the true gap may be missed."]}, "run_times": {"this_property": ["Our DFT code, r²SCAN single point (12 atoms, 72 k-points): 6 s on 4 vCPUs (AMD EPYC).", "Our DFT code, HSE06 single point with band energies (12 atoms, 48 k-points, bands at 1 k-point): 16 s on 16 vCPUs (AMD EPYC).", "Our DFT code, r²SCAN single point with band energies (12 atoms, 180 k-points, bands at 4 k-points): 10 s on 4 vCPUs (AMD EPYC).", "Our DFT code, r²SCAN DFPT Γ-point phonons, permittivity and Born charges with their ground state (12 atoms, 72 k-points, further k-points of its own for the field's response): 17 s on 16 vCPUs (AMD EPYC).", "pydefect, finite-size charge corrections, 9 runs: 2 to 4 s each on 4 vCPUs (Intel Xeon), summing to 25 s.", "Its runs, timed or not, include those on the perfect crystal, and the semilocal search for the defect's structures."]}}